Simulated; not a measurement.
{"material": "amorphous SiO₂/largely crystalline HfO₂ with an oxide layer of 75% Nb and 25% Mo", "family": "dipole layers between amorphous silica and largely crystalline hafnia", "design": {"dopant": "Mo", "codopant": "Nb", "share": 75}, "added_cations_1e14_per_cm2": {"Mo": 1.81, "Nb": 5.44}, "method": "Learned potentials made this structure. NEP89 quenched the two films, and PET-MAD relaxed them, and then, with every mass set to 25 u, melted the middle of the stack at 5000 K, held it at 3200 K for 4.5 ps, cooled it to 1400 K in 9 ps and then to 100 K, and relaxed it. r²SCAN at 500 eV (PAW, Γ point, dipole correction) then relaxed it for up to 12 steps, towards 0.12 eV/Å. Atoms tagged 0 stayed where the potentials put them, and those tagged 2 moved as one body. The undoped stacks' and crystalline oxides' values were calculated beforehand in the DFT code, with the same PAW files. A threshold shift is the vacuum step of a blank, which is the same stack with a layer of HfO₂, less this stack's.", "check_against_measurements": "This method missed its check: for six elements, differences between mean shifts were 0.32 V off, where 0.25 was allowed and predicting no change gives 0.44. That supports a large change's direction, and not its size. The other quantities are unchecked. No measured shift was compared for Mo. No measured shift was compared for Nb.", "limits": "There is no silicon channel, gate metal or fixed charge, and the layer was put at the interface by hand. The potentials have no explicit long-range electrostatics. PET-MAD's energies favour large dipoles more than r²SCAN's do, so it probably exaggerates differences between layers. The slab's free faces can set its gap. The melt's height is fixed by an assumed volume for each oxide, which the added thickness mostly repeats.", "note": "This is one small glass. Its step scatters from glass to glass by 0.6 to 1.2 V, depending on the layer, so only the mean of many is a prediction. A state's shares are as the DFT code divides it among the atoms, and another division would give other shares.", "zero_of_the_shifts": "The blank only adds HfO₂ to HfO₂, which should shift nothing, yet its vacuum step lies 0.26 ± 0.05 V from that of the stack with no layer, for an unknown cause. So the zero of these shifts is unsure by about that much, and those from the blank were mostly more negative than the measured ones. This layer's mean shift is negative from the blank and positive from the stack with no layer, so the calculation doesn't show which way it moves a threshold.", "threshold_shift_of_all_cells_V": {"mean": -0.178, "standard_error": 0.065, "cells": 124, "mean_from_the_stack_with_no_layer": 0.084}, "r2SCAN": {"vacuum_step_hafnia_less_silica_eV": -1.982, "slab_gap_eV": 2.17, "highest_filled_state_shares": {"Si": 0.0, "O": 0.95, "Hf": 0.04, "Nb": 0.0, "Mo": 0.0}, "lowest_empty_state_shares": {"Si": 0.0, "O": 0.37, "Hf": 0.02, "Nb": 0.05, "Mo": 0.56}, "threshold_shift_V": -0.16, "largest_force_left_eV_per_angstrom": 1.461, "dopants": {"Mo": {"effective_coordination_number": 4.72, "oxygen_bond_angstrom": 1.846, "share_of_its_oxygens_on_Si": 0.09, "share_of_its_oxygens_on_Hf": 0.55}, "Nb": {"effective_coordination_number": 4.49, "oxygen_bond_angstrom": 1.906, "share_of_its_oxygens_on_Si": 0.33, "share_of_its_oxygens_on_Hf": 0.25}}, "Si_O_Si_bridges": 42, "oxygens_on_one_Si": 12, "O_O_bonds": 0}, "structure_from_the_learned_potentials": {"cell_angstrom": [10.5, 10.5, 30.0], "elements": "Si Si O O O Si O Si Si O O Si O O Si O O O O O O Si O O Si Si Si Si O O O Si O O O O Si O Si O O O O O Si O O O Si O O Si O Si O O Si O O O Si O Si O O O O O Si O Si O Hf O Hf O O O O O O O O O Hf Hf Hf Hf O O O O O O O Hf Hf Hf O O O O O Hf Hf O O O O Hf O Hf O O O Hf O Hf Hf O Hf O O Hf O O O O Hf Hf Hf O Hf O O O O O Hf O Hf O O O O O Nb O O Nb O O O Nb O O O O O O O Nb Nb Nb O O Mo O O O O Mo O", "tags": "11010011101110000100101101000010011000100000001101111100010111110011101111111111112121212122211211222122222122221212212212121221212111212111122211111111111111111111111111111", "positions_angstrom": [[9.081, 6.196, 11.713], [5.752, 7.553, 9.496], [6.332, 1.3, 5.179], [2.462, 4.594, 13.141], [5.314, 8.679, 8.386], [4.929, 1.329, 6.033], [4.429, 9.046, 12.241], [8.069, 3.507, 10.493], [1.057, 0.022, 11.799], [9.841, 3.925, 6.906], [6.605, 2.904, 10.774], [8.935, 0.138, 12.916], [1.375, 3.071, 11.374], [1.359, 10.039, 5.426], [8.41, 9.022, 7.373], [3.289, 8.158, 5.606], [5.456, 6.79, 6.402], [8.343, 4.829, 11.374], [3.045, 9.826, 7.619], [9.927, 9.384, 6.944], [4.516, 6.656, 10.0], [8.284, 3.799, 7.368], [5.102, 1.117, 12.009], [10.464, 0.677, 12.811], [10.483, 0.13, 6.071], [0.988, 8.859, 17.959], [7.74, 1.018, 5.953], [6.879, 6.454, 7.097], [4.402, 2.863, 6.113], [0.426, 1.409, 6.941], [0.694, 0.707, 10.367], [3.821, 6.833, 6.385], [3.861, 0.31, 5.342], [6.034, 3.167, 13.285], [5.544, 3.077, 17.308], [8.003, 7.577, 6.768], [0.567, 2.962, 7.332], [3.082, 6.84, 7.863], [0.346, 2.302, 10.387], [7.867, 2.301, 6.94], [8.279, 9.181, 8.965], [9.19, 0.723, 5.2], [6.716, 6.516, 8.716], [3.444, 5.372, 5.759], [4.472, 10.071, 8.392], [1.948, 3.514, 6.758], [7.901, 1.326, 13.207], [4.136, 10.418, 9.931], [2.856, 9.693, 5.988], [0.154, 5.997, 12.115], [9.28, 2.472, 10.8], [3.464, 5.785, 9.114], [6.584, 8.246, 10.691], [7.06, 2.299, 14.169], [8.104, 3.951, 8.96], [0.556, 2.949, 8.95], [3.469, 4.04, 6.708], [0.831, 8.906, 11.928], [7.447, 10.14, 6.735], [0.472, 1.446, 15.874], [5.417, 2.694, 11.858], [2.596, 0.363, 12.103], [2.594, 4.13, 11.568], [9.057, 7.335, 10.561], [3.98, 4.497, 8.213], [5.157, 0.792, 7.566], [2.488, 5.218, 10.309], [8.519, 9.826, 11.557], [4.082, 10.451, 11.563], [7.414, 4.981, 6.672], [8.145, 8.677, 10.486], [8.312, 6.883, 12.953], [7.548, 6.479, 20.734], [9.181, 7.944, 21.129], [7.666, 1.34, 20.65], [0.621, 8.092, 19.402], [9.594, 0.173, 20.624], [9.298, 5.447, 20.887], [3.809, 2.889, 15.127], [7.96, 5.979, 15.439], [4.388, 8.019, 18.914], [9.348, 2.697, 21.074], [2.347, 9.663, 24.812], [7.532, 2.689, 19.232], [2.345, 2.979, 23.287], [2.34, 4.046, 19.32], [5.844, 8.228, 23.292], [9.196, 9.083, 19.42], [4.095, 6.825, 22.806], [5.89, 8.029, 21.086], [9.346, 9.66, 24.817], [7.594, 9.347, 23.0], [2.344, 1.603, 24.759], [7.524, 7.754, 19.033], [2.075, 7.993, 17.19], [4.097, 0.314, 24.384], [3.804, 7.004, 17.159], [9.349, 3.968, 19.401], [2.345, 6.854, 24.762], [0.595, 9.347, 22.997], [0.598, 6.826, 22.806], [4.575, 7.985, 15.674], [0.595, 4.097, 22.994], [5.845, 2.98, 23.287], [7.596, 0.313, 24.385], [2.343, 4.412, 24.813], [7.593, 6.827, 22.806], [2.418, 5.404, 20.896], [4.094, 1.576, 22.803], [7.596, 5.563, 24.386], [0.598, 1.575, 22.801], [9.345, 2.979, 23.286], [0.595, 5.079, 19.216], [5.846, 4.408, 24.816], [5.645, 0.238, 20.674], [4.095, 5.563, 24.388], [7.596, 1.575, 22.802], [5.905, 9.266, 19.387], [0.596, 5.563, 24.385], [9.346, 6.85, 24.76], [0.815, 1.225, 20.733], [4.096, 4.097, 22.999], [2.399, 7.855, 21.224], [9.345, 8.229, 23.291], [2.5, 0.226, 20.717], [4.098, 9.35, 22.996], [9.345, 1.599, 24.755], [3.175, 5.595, 15.844], [2.346, 8.23, 23.29], [4.017, 1.447, 20.791], [0.596, 0.314, 24.383], [0.433, 4.367, 15.111], [3.988, 6.734, 20.608], [5.892, 2.747, 21.137], [5.845, 9.657, 24.821], [0.726, 2.411, 19.087], [9.346, 4.41, 24.814], [3.773, 5.468, 18.784], [5.847, 3.888, 19.382], [5.453, 0.315, 17.748], [0.698, 6.556, 20.726], [5.846, 1.597, 24.754], [7.596, 4.097, 22.997], [5.842, 6.848, 24.762], [9.411, 3.388, 17.386], [5.71, 5.447, 20.724], [2.514, 4.129, 15.057], [8.077, 3.267, 14.961], [3.245, 1.026, 16.653], [9.288, 4.408, 15.9], [8.911, 9.62, 14.173], [7.562, 8.21, 16.486], [5.099, 6.225, 13.24], [1.46, 1.62, 17.263], [2.108, 3.469, 17.18], [5.92, 6.048, 17.254], [2.637, 7.498, 13.718], [10.356, 7.521, 14.558], [9.923, 9.036, 17.543], [2.284, 2.787, 21.154], [9.292, 5.894, 17.383], [8.151, 7.934, 14.516], [0.936, 7.43, 13.135], [4.653, 7.799, 13.743], [6.153, 1.344, 15.195], [4.074, 3.465, 11.414], [7.593, 6.6, 17.274], [7.626, 10.338, 19.205], [7.569, 5.157, 19.026], [1.389, 10.415, 18.313], [4.044, 2.766, 19.281], [4.98, 1.585, 16.598], [6.535, 8.509, 13.994]]}, "structure_after_r2SCAN": {"cell_angstrom": [10.5, 10.5, 30.0], "elements": "Si Si O O O Si O Si Si O O Si O O Si O O O O O O Si O O Si Si Si Si O O O Si O O O O Si O Si O O O O O Si O O O Si O O Si O Si O O Si O O O Si O Si O O O O O Si O Si O Hf O Hf O O O O O O O O O Hf Hf Hf Hf O O O O O O O Hf Hf Hf O O O O O Hf Hf O O O O Hf O Hf O O O Hf O Hf Hf O Hf O O Hf O O O O Hf Hf Hf O Hf O O O O O Hf O Hf O O O O O Nb O O Nb O O O Nb O O O O O O O Nb Nb Nb O O Mo O O O O Mo O", "tags": "11010011101110000100101101000010011000100000001101111100010111110011101111111111112121212122211211222122222122221212212212121221212111212111122211111111111111111111111111111", "positions_angstrom": [[9.03, 6.191, 11.74], [5.751, 7.553, 9.492], [6.332, 1.3, 5.179], [2.552, 4.35, 13.146], [5.314, 8.679, 8.386], [4.929, 1.329, 6.033], [4.366, 9.019, 12.159], [8.08, 3.496, 10.485], [1.096, -0.006, 11.74], [9.841, 3.925, 6.906], [6.64, 2.827, 10.734], [8.948, 0.188, 12.883], [1.399, 3.008, 11.346], [1.359, 10.039, 5.426], [8.41, 9.022, 7.373], [3.289, 8.158, 5.606], [5.456, 6.79, 6.402], [8.291, 4.821, 11.39], [3.045, 9.826, 7.619], [9.927, 9.384, 6.944], [4.516, 6.654, 9.996], [8.284, 3.799, 7.368], [5.149, 1.073, 12.05], [10.519, 0.588, 12.803], [10.483, 0.13, 6.071], [0.822, 8.67, 17.628], [7.74, 1.018, 5.953], [6.879, 6.454, 7.097], [4.402, 2.863, 6.113], [0.426, 1.409, 6.941], [0.674, 0.679, 10.33], [3.821, 6.833, 6.385], [3.861, 0.31, 5.342], [6.068, 3.216, 13.217], [5.644, 3.155, 17.264], [8.003, 7.577, 6.768], [0.567, 2.962, 7.332], [3.082, 6.84, 7.863], [0.351, 2.278, 10.364], [7.867, 2.301, 6.94], [8.279, 9.181, 8.965], [9.19, 0.723, 5.2], [6.716, 6.516, 8.716], [3.444, 5.372, 5.759], [4.472, 10.071, 8.392], [1.948, 3.514, 6.758], [8.028, 1.489, 13.089], [4.147, 10.469, 9.918], [2.856, 9.693, 5.988], [0.103, 5.949, 12.138], [9.303, 2.479, 10.804], [3.466, 5.78, 9.114], [6.578, 8.248, 10.691], [7.18, 2.432, 14.077], [8.104, 3.951, 8.96], [0.556, 2.949, 8.95], [3.469, 4.04, 6.708], [0.954, 8.872, 11.799], [7.447, 10.14, 6.735], [1.262, 2.181, 15.275], [5.455, 2.648, 11.818], [2.611, 0.416, 12.07], [2.638, 4.032, 11.531], [9.046, 7.328, 10.581], [3.98, 4.497, 8.213], [5.157, 0.792, 7.566], [2.518, 5.187, 10.333], [8.52, 9.82, 11.566], [4.086, 10.466, 11.54], [7.414, 4.981, 6.672], [8.139, 8.673, 10.484], [8.296, 6.911, 12.979], [7.464, 6.69, 20.638], [9.129, 8.171, 20.999], [7.697, 1.532, 20.495], [0.645, 8.222, 19.254], [9.621, 0.332, 20.432], [9.253, 5.68, 20.681], [3.952, 2.675, 15.18], [8.2, 6.168, 15.468], [4.427, 8.034, 18.7], [9.368, 2.858, 20.912], [2.34, 9.83, 24.69], [7.525, 2.908, 19.107], [2.338, 3.146, 23.165], [2.366, 4.08, 19.212], [5.838, 8.395, 23.17], [9.211, 9.198, 19.282], [4.088, 6.991, 22.684], [5.871, 8.199, 20.941], [9.34, 9.826, 24.695], [7.588, 9.513, 22.878], [2.338, 1.77, 24.637], [7.509, 7.903, 18.889], [1.955, 7.715, 17.034], [4.09, 0.48, 24.262], [3.779, 6.903, 16.992], [9.218, 4.25, 19.166], [2.339, 7.02, 24.64], [0.589, 9.513, 22.874], [0.592, 6.992, 22.683], [4.493, 7.942, 15.554], [0.588, 4.263, 22.872], [5.839, 3.147, 23.165], [7.59, 0.479, 24.263], [2.336, 4.578, 24.691], [7.587, 6.993, 22.684], [2.457, 5.565, 20.71], [4.088, 1.742, 22.681], [7.589, 5.73, 24.263], [0.591, 1.741, 22.679], [9.339, 3.146, 23.164], [0.609, 5.106, 19.162], [5.84, 4.574, 24.694], [5.586, 0.347, 20.421], [4.088, 5.73, 24.265], [7.59, 1.742, 22.68], [5.895, 9.44, 19.084], [0.59, 5.729, 24.262], [9.339, 7.017, 24.637], [0.778, 1.415, 20.637], [4.089, 4.264, 22.876], [2.411, 7.999, 21.1], [9.339, 8.396, 23.169], [2.415, 0.35, 20.47], [4.092, 9.516, 22.873], [9.339, 1.766, 24.633], [3.276, 5.377, 15.722], [2.34, 8.396, 23.167], [3.977, 1.497, 20.676], [0.59, 0.48, 24.261], [0.537, 4.73, 15.118], [4.029, 6.9, 20.485], [5.897, 2.86, 21.041], [5.838, 9.824, 24.699], [0.994, 2.362, 18.902], [9.34, 4.576, 24.692], [3.976, 5.424, 18.719], [5.733, 4.061, 19.357], [5.552, 0.341, 17.501], [0.74, 6.675, 20.591], [5.84, 1.764, 24.632], [7.59, 4.264, 22.875], [5.836, 7.015, 24.64], [9.683, 3.322, 17.272], [5.685, 5.585, 20.768], [2.494, 3.9, 15.042], [8.182, 3.438, 14.849], [3.319, 1.091, 16.973], [9.42, 4.485, 15.87], [8.786, 9.795, 14.221], [7.303, 8.261, 16.392], [5.17, 6.207, 13.1], [1.568, 1.682, 17.05], [2.258, 3.568, 17.162], [5.946, 6.05, 17.001], [2.644, 7.308, 13.609], [10.363, 7.775, 14.415], [9.714, 8.567, 17.349], [2.284, 2.923, 21.069], [9.199, 5.716, 17.492], [8.128, 8.053, 14.49], [0.941, 7.42, 13.039], [4.651, 7.748, 13.614], [6.367, 1.47, 15.15], [4.109, 3.376, 11.319], [7.54, 6.673, 17.208], [7.656, 10.48, 19.086], [7.377, 5.386, 18.95], [1.03, 10.306, 17.596], [4.061, 2.827, 19.218], [5.074, 1.752, 16.443], [6.491, 8.516, 13.897]]}, "run_times": ["melt and quench of 2 cells with the learned potential PET-MAD, 64 runs (173 atoms): 2,499 to 8,274 s each on 4 vCPUs (AMD EPYC, Intel Xeon).", "r²SCAN relaxation, 127 runs (173 atoms): 129 to 1,338 s each on 16 vCPUs (AMD EPYC, Intel Xeon).", "HSE06 single point, 4 runs (173 atoms): 445 to 1,099 s each on 16 vCPUs (AMD EPYC, Intel Xeon)."]}